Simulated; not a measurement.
{"what": "The least recoil energy that knocks AlCl₂ off a surface, as in sputtering and in the ion step of plasma atomic layer etching", "surface": "bare α-Al₂O₃(0001), then modified (O replaced by 2 Cl: 7 in the cell, or 5.1 per nm²)", "kick": "It's given to the group AlCl₂, led by its Al, along the outward normal. All its atoms get the same velocity, whereas a real collision usually hits one. Of a recoil of the Al alone, only 28% would be the motion of the group as a whole, so its threshold could be quite different.", "series": "Other records change the material, its ending, the modifier, its coverage, the kicked atoms or the angle.", "method": "Born–Oppenheimer molecular dynamics in plane-wave PAW DFT, with r²SCAN in VASP, a cutoff of 400 eV and no dipole correction. It has Γ alone, Gaussian smearing of 0.08 eV, whose free energy it follows, and the PAW files Al, Cl and O.", "search": "The kicked atoms are given one common velocity, and the rest start still, at 0 K. Velocity Verlet moves them on VASP's forces, with no thermostat and a time step that keeps each move under about 0.1 Å. As bonds stretch, the electrons are solved again from spin-polarised starts, and a lower state is taken. A trial near the threshold then goes back to about where that state became the lower. The energy that it still gains is added to the outward motion of the kicked atoms and their ligands. A trial ends once the leading atom has turned back, or has come clear, with whatever it carries, by 2.5 Å more than the covalent radii's sum and at least 4 Å, or by 0.8 Å less once it's over the whole slab and pulled by under 0.2 eV/Å. One that does neither in 1.6 ps or 700 steps, or that nears the slab's next image, counts as not leaving. One that is clear counts as leaving if it has energy to spare. That is its kinetic energy along the normal, less the binding that remains and the numerical drift of the total energy, of which a hot molecule, or one with atoms that weren't kicked, is charged only its rise's share. The binding comes from the slab and the fragment calculated apart, each neutral and as it stands. Kicks are tried until one that takes it off and one that doesn't lie within 6%. That assumes that a stronger kick never does less, which can fail where the atom runs into others or can take them with it. Where that seemed likely, a weaker kick was tried too.", "limits": "This is one site and one direction, and counts only the first flight. What leaves is taken to be neutral, and the electrons stay in their lowest state that was found. Their total spin is free to change, which a real flight may be too quick for, and would then cost more. There are no vibrations, which would spread the threshold, and no spin–orbit coupling, which would lower it for a heavy open-shell atom. It isn't the ion energy at which sputtering begins, since an ion passes on only part of its energy, and that has to be turned outwards.", "check_against_measurements": "Three thresholds in r²SCAN were checked against electron-beam damage. A threshold's largest part is the energy to free an atom, which was checked by 24 elements' cohesive energies, without zero-point or spin–orbit terms. In r²SCAN those are a mean of 0.36 eV (6%) off, and the differences between elements 0.51 eV (25%), of which 94% have the right sign. The three thresholds meet the marks that were set beforehand, and those differences miss theirs, of 20%. Neither check has a surface of this sort, so it's unchecked.", "slab": "Al₅₆Cl₁₄O₇₇, over 137 Å². The slab was cut from the bulk crystal, with 4 Al–O₃–Al layers, of which the lowest is held. Its back is bare and relaxed. The modified layer is the lowest, in r²SCAN+rVV10 in our DFT code, of those that learned potentials proposed after 58,951 trial structures. A plasma leaves a layer that is less ordered, and often thicker. Its lattice is r²SCAN+rVV10's, from our DFT code. Its free atoms were relaxed in r²SCAN in VASP, to a largest force of 0.04 eV/Å.", "threshold_in_r²SCAN": {"eV": 4.14, "between_eV": [4.07, 4.294], "found": "where the spare energy vanishes, by interpolation", "the_Al_leaves_just_above_it_as": "AlCl₃"}, "the_kicked_atoms": {"about": "In r²SCAN, before the kick. Bonds are judged by distance, up to 1.25 times the covalent radii's sum, but none is counted between a compound's cations, and only one for an H on a non-metal. Bader's charges scatter by about 0.1 e between like atoms.", "kicked_mass_Da": 97.9, "depth_of_the_Al_under_the_highest_atom_Å": 1.59, "bonds_to_the_rest_Å": {"Al–Cl": [2.22, 2.23]}, "bonds_within_the_group_Å": {"Al–Cl": [2.08, 2.09]}, "Bader_charges_e": {"the_kicked_Al": 2.38, "the_whole_group": 0.8, "mean_of_the_atoms_that_hold_it": {"Cl": -0.82}}, "the_slab's_gap_on_these_k_points_eV": 4.03}, "frozen_removal_energy": {"about": "The energy to take the kicked atoms far away with every atom frozen, theirs and the slab's, as single points on the r²SCAN structure. The slab and the free atoms are each neutral, and each the lowest that a few starting spins led to. The other methods start from r²SCAN's electronic states, and only rVV10 has long-range dispersion. Nothing relaxes, so it's more than a desorption energy.", "eV": {"r²SCAN": 5.38, "r²SCAN+rVV10": 5.61, "PBEsol": 5.22, "RPBE": 4.51, "HSE06": 5.39}, "the_methods": "agree that it costs energy", "spread_eV": 1.1, "spread_%_of_r²SCAN's": 20.5, "moments_in_r²SCAN_μB": {"free AlCl₂": 1, "the slab that is left": 1.0}}, "trials_in_r²SCAN": [{"kick_eV": 4.07, "outcome": "AlCl₃ comes clear, but would fall back", "after_fs": 224, "steps_calculated": 76, "highest_rise_of_the_group's_centre_Å": 1.81, "spare_eV": -0.04, "drift_of_the_total_energy_%_of_the_kick": 4.0}, {"kick_eV": 4.294, "outcome": "AlCl₃ leaves", "after_fs": 191, "steps_calculated": 65, "highest_rise_of_the_group's_centre_Å": 2.0, "binding_that_remains_eV": 0.05, "spare_eV": 0.1, "drift_of_the_total_energy_%_of_the_kick": 4.1}, {"kick_eV": 4.992, "outcome": "AlCl₃ leaves", "after_fs": 152, "steps_calculated": 52, "highest_rise_of_the_group's_centre_Å": 2.35, "kinetic_energy_along_the_normal_eV": 0.92, "binding_that_remains_eV": 0.13, "spare_eV": 0.72, "drift_of_the_total_energy_%_of_the_kick": 2.7}, {"kick_eV": 7.831, "outcome": "AlCl₃ leaves", "after_fs": 121, "steps_calculated": 50, "highest_rise_of_the_group's_centre_Å": 3.01, "kinetic_energy_along_the_normal_eV": 3.14, "binding_that_remains_eV": 0.01, "spare_eV": 3.02, "drift_of_the_total_energy_%_of_the_kick": 2.3}], "the_slowest_flight_that_left": {"about": "In r²SCAN, after the kick of 4.294 eV. The rise, the kinetic energy and the pull are along the normal, for the centre of mass of the kicked atoms with any ligands that hung on them, less any that have broken away. Their moment is that within the PAW spheres, which hold only part of it.", "columns": ["fs", "rise_Å", "kinetic_energy_eV", "the_cell's_potential_energy_eV", "pull_back_eV_per_Å", "moment_μB"], "rows": [[20.04, 0.56, 3.36, 0.81, 2.65, 0.0], [41.04, 1.04, 1.95, 1.67, 3.17, 0.0], [74.04, 1.51, 0.48, 2.25, 2.43, 0.0]], "hardest_pull_eV_per_Å": 3.22, "at_a_rise_of_Å": 1.2, "as_AlCl₃_comes_clear": {"angle_from_the_normal_deg": 37, "kinetic_energy_of_its_sideways_motion_eV": 0.11, "kinetic_energy_of_its_rotation_and_vibration_eV": 1.15, "kinetic_energy_of_the_slab_eV": 0.98, "largest_move_of_an_atom_of_the_slab_Å": 1.0}}, "tests_of_the_method": {"The frozen removal energy in r²SCAN on a shifted 2×2 mesh": {"eV": 5.38, "difference_eV": 0.0, "difference_%": 0.0}, "The frozen removal energy in r²SCAN with harder or semicore PAW files at 600 eV": {"eV": 5.39, "difference_eV": 0.01, "difference_%": 0.2}}, "structure": {"about": "In Å, with atoms counted from 0.", "cell": [[12.576, 0.0, 0.0], [-6.288, 10.891, 0.0], [0.0, 0.0, 26.1]], "symbols": ["Al", "Al", "Al", "Al", "Al", "Al", "Al", "O", "O", "O", "O", "O", "O", "O", "O", "O", "O", "O", "O", "O", "O", "O", "O", "O", "O", "O", "O", "O", "Al", "Al", "Al", "Al", "Al", "Al", "Al", "Al", "Al", "Al", "Al", "Al", "Al", "Al", "O", "O", "O", "O", "O", "O", "O", "O", "O", "O", "O", "O", "O", "O", "O", "O", "O", "O", "O", "O", "O", "Al", "Al", "Al", "Al", "Al", "Al", "Al", "Al", "Al", "Al", "Al", "Al", "Al", "Al", "O", "O", "O", "O", "O", "O", "O", "O", "O", "O", "O", "O", "O", "O", "O", "O", "O", "O", "O", "O", "O", "Al", "Al", "Al", "Al", "Al", "Al", "Al", "Al", "Al", "Al", "Al", "Al", "Al", "Al", "O", "O", "O", "O", "O", "O", "O", "O", "O", "O", "Al", "Al", "Al", "Al", "Al", "Al", "Al", "O", "O", "O", "O", "Cl", "Cl", "Cl", "Cl", "Cl", "Cl", "Cl", "Cl", "Cl", "Cl", "Cl", "Cl", "Cl", "Cl"], "positions": [[0.001, 0.0, 2.0], [-0.897, 4.668, 2.0], [-1.796, 9.335, 2.0], [3.594, 3.112, 2.0], [2.696, 7.78, 2.0], [8.085, 1.556, 2.0], [7.187, 6.224, 2.0], [-3.37, 9.925, 2.137], [2.019, 3.702, 2.137], [1.121, 8.369, 2.137], [6.511, 2.146, 2.137], [5.612, 6.814, 2.137], [11.002, 0.59, 2.137], [-2.472, 5.258, 2.137], [3.871, 1.453, 2.137], [2.972, 6.121, 2.137], [2.074, 10.788, 2.137], [7.464, 4.565, 2.137], [6.565, 9.233, 2.137], [-0.621, 3.009, 2.137], [-1.519, 7.677, 2.137], [1.299, 1.069, 2.137], [0.401, 5.737, 2.137], [-0.498, 10.404, 2.137], [4.892, 4.181, 2.137], [3.994, 8.848, 2.137], [9.383, 2.625, 2.137], [-4.091, 7.293, 2.137], [0.899, 2.594, 3.002], [0.001, 7.261, 3.002], [5.39, 1.038, 3.002], [4.492, 5.705, 3.002], [3.594, 10.373, 3.002], [8.984, 4.149, 3.002], [-4.49, 8.817, 3.002], [2.686, 0.515, 3.292], [1.797, 5.188, 3.275], [0.895, 9.848, 3.263], [6.291, 3.639, 3.128], [5.409, 8.296, 3.303], [10.795, 2.069, 3.267], [-2.703, 6.749, 3.29], [0.605, 4.033, 4.28], [-0.284, 8.718, 4.264], [5.164, 2.583, 4.381], [4.205, 7.132, 4.257], [9.607, 0.934, 4.248], [8.722, 5.606, 4.29], [-4.758, 10.279, 4.299], [-0.215, 1.62, 4.3], [-1.123, 6.29, 4.305], [4.281, 0.121, 4.306], [3.367, 4.735, 4.259], [2.474, 9.403, 4.253], [7.77, 3.164, 4.273], [6.99, 7.835, 4.31], [2.305, 2.11, 4.289], [1.385, 6.784, 4.261], [6.783, 0.558, 4.238], [5.926, 5.108, 4.387], [5.004, 9.888, 4.271], [10.375, 3.67, 4.28], [-3.064, 8.383, 4.27], [0.024, -0.022, 5.185], [-0.87, 4.672, 5.161], [-1.772, 9.362, 5.165], [3.506, 3.145, 5.22], [2.668, 7.779, 5.122], [8.097, 1.49, 5.103], [7.237, 6.316, 5.462], [0.894, 2.574, 5.644], [0.009, 7.282, 5.607], [5.355, 0.997, 5.679], [4.431, 5.791, 5.668], [3.585, 10.324, 5.584], [9.026, 4.195, 5.589], [-4.434, 8.86, 5.667], [-0.697, 3.235, 6.493], [-1.52, 7.959, 6.44], [3.921, 1.738, 6.566], [2.892, 6.36, 6.441], [8.391, 0.125, 6.422], [7.529, 4.73, 6.386], [6.593, 9.421, 6.493], [1.088, 0.969, 6.521], [0.208, 5.634, 6.458], [-0.644, 10.296, 6.451], [4.68, 4.11, 6.433], [3.778, 8.707, 6.374], [9.166, 2.535, 6.359], [8.42, 7.268, 6.501], [-3.153, 9.864, 6.565], [2.177, 3.618, 6.452], [1.283, 8.282, 6.445], [6.722, 2.054, 6.381], [5.73, 6.743, 6.471], [11.187, 0.408, 6.424], [-2.299, 5.107, 6.543], [2.734, 0.602, 7.627], [1.784, 5.16, 7.464], [0.954, 9.862, 7.549], [6.284, 3.689, 5.746], [5.302, 8.263, 7.294], [10.74, 1.968, 7.128], [-2.617, 6.769, 7.206], [0.01, -0.074, 7.795], [-0.878, 4.778, 7.783], [-1.723, 9.447, 7.747], [3.686, 3.228, 7.847], [2.604, 7.796, 7.654], [8.088, 1.51, 7.633], [4.337, 4.855, 12.59], [2.478, 2.14, 8.644], [1.593, 6.679, 8.733], [6.976, 0.517, 8.522], [5.223, 9.626, 8.567], [-4.792, 10.636, 8.742], [0.582, 4.216, 8.594], [-0.26, 8.896, 8.6], [4.113, 7.453, 8.662], [-2.1, 10.91, 8.685], [3.229, 4.784, 8.559], [0.917, 2.617, 9.204], [-0.053, 7.292, 9.314], [5.587, 0.607, 9.585], [3.332, 6.129, 9.71], [3.825, 9.185, 9.555], [10.746, 1.807, 9.858], [-4.411, 9.854, 10.247], [9.613, 1.566, 8.517], [12.061, 1.606, 8.588], [-1.339, 6.346, 8.472], [2.386, 9.336, 8.552], [2.906, 0.113, 11.659], [5.399, 2.841, 9.352], [12.7, 2.275, 11.237], [10.298, 3.983, 9.794], [10.098, 0.156, 11.11], [-3.197, 8.144, 9.341], [-5.961, 8.817, 11.25], [2.391, 4.827, 11.495], [6.232, 0.051, 11.492], [-0.301, 7.078, 11.381], [3.097, 7.972, 11.264], [5.398, 5.684, 10.821], [4.285, 6.208, 14.178], [4.976, 2.932, 13.056]], "held_atoms": [0, 1, 2, 3, 4, 5, 6, 7, 8, 9, 10, 11, 12, 13, 14, 15, 16, 17, 18, 19, 20, 21, 22, 23, 24, 25, 26, 27, 28, 29, 30, 31, 32, 33, 34], "kicked_atoms": [111, 145, 146], "direction_of_the_kick": [0, 0, 1], "moves_of_over_0.2_Å_by_the_end_of_the_trial_at_4.294_eV": {"Al 111": [-0.79, 0.01, 2.72], "O 119": [0.19, -0.06, 0.07], "O 121": [0.1, 0.05, 0.2], "Al 125": [0.7, -0.13, 0.2], "Cl 140": [-0.65, -0.55, 2.87], "Cl 141": [-0.04, 0.29, 0.13], "Cl 143": [0.02, -0.33, -0.03], "Cl 144": [-0.39, -0.35, 0.86], "Cl 145": [-0.52, 0.74, 1.09], "Cl 146": [-0.07, 0.4, 2.34]}}, "run_times": ["r²SCAN relaxation in VASP (147 atoms): 1,384 s on 32 vCPUs (AMD EPYC).", "single point in VASP (r²SCAN), 10 runs (143 to 147 atoms): 125 to 697 s each on 32 vCPUs (AMD EPYC, Intel Xeon).", "single points of a free atom or molecule in VASP, in several spin states (r²SCAN), 6 runs (3 to 4 atoms): 48 to 414 s each on 16 vCPUs (AMD EPYC, Intel Xeon).", "a leg of a r²SCAN trajectory in VASP, 6 runs (147 atoms): 390 to 4,832 s each on 32 vCPUs (AMD EPYC, Intel Xeon).", "single points in VASP (r²SCAN, r²SCAN+rVV10, PBEsol, RPBE), 2 runs (144 to 147 atoms): 254 to 346 s each on 32 vCPUs (AMD EPYC).", "single points of a free atom or molecule in VASP, in several spin states (r²SCAN, r²SCAN+rVV10, PBEsol, RPBE) (3 atoms): 68 s on 16 vCPUs (AMD EPYC).", "r²SCAN single point in VASP, with Bader's charges by critic2 (147 atoms): 207 s on 32 vCPUs (AMD EPYC).", "single points in VASP (r²SCAN, HSE06), 2 runs (144 to 147 atoms): 918 to 1,543 s each on 32 vCPUs (AMD EPYC).", "single points of a free atom or molecule in VASP, in several spin states (r²SCAN, HSE06) (3 atoms): 60 s on 16 vCPUs (AMD EPYC)."]}